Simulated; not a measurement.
{"formula": "ErIBr2", "space_group": "C2/m", "property": "effective masses", "method": {"name": "r²SCAN+rVV10 without spin–orbit coupling or phonons, as the bare bands' conductivity masses, averaged over each edge's carriers at 300 K", "program": "Our DFT code and BoltzTraP2 26.3.1", "known_error": "We have no test with 4f electrons in the core, and in our tests against HSE06 with spin–orbit coupling, r²SCAN's mean masses were 8% off for the electrons of 12 semiconductors and 13% off for the holes of nine, which were mostly too light."}, "notes": ["The layers lie in the ab plane.", "A carrier's mass is the harmonic mean over directions.", "The distance to the next band is the least at one k-point, among the states within 0.1 eV of the edge.", "Spin–orbit coupling on its heavy atoms can change the masses markedly.", "Real 4f levels, which are left out, can lie within the gap, and then take the place of a band edge.", "Coordinates of k are in the reciprocal axes of the conventional cell.", "The remaining notes are on the crystal's structure and ground state.", "Er is calculated as trivalent, with its 4f electrons held in the core, so their moment and levels are left out. Its PAW file is pslibrary's, regenerated with an added f projector that was set by agreement with VASP.", "The gap in r²SCAN+rVV10 is usually too narrow, but the 4f levels that are left out, above all Pr's and Tb's, can really lie inside a wide gap, and make the real one narrower still.", "With spin–orbit coupling a gap in r²SCAN+rVV10 is usually too narrow, so it needn't be nearer the real one than the gap without.", "The ground state's values with spin–orbit coupling are our DFT code's without it, plus the changes that VASP finds in r²SCAN, since our DFT code can't add it with our PAW files that hold 4f electrons in the core."], "caution": "The crystal's structure or ground state is in some doubt; see the notes after the results.", "values": {"electron_mass_mₑ": 0.82, "electron_masses_by_direction_mₑ": {"at 3° from [101]": 0.62, "along b": 0.63, "at 4° from [10−1]": 2.1}, "electron_mass_within_layers_mₑ": 0.79, "electron_density_of_states_mass_mₑ": 0.9, "effective_density_of_conduction_states_at_300_K_per_cm3": 2.1e+19, "conduction_bottom_at": "zone-boundary point k = (0, 1, 0)", "distance_to_the_next_conduction_band_eV": 0.38, "hole_mass_mₑ": 1.3, "hole_masses_by_direction_mₑ": {"at 3° from [101]": 0.66, "along b": 1.9, "at 2° from [10−1]": 3.6}, "hole_mass_within_layers_mₑ": 1.7, "hole_density_of_states_mass_mₑ": 1.6, "effective_density_of_valence_states_at_300_K_per_cm3": 4.9e+19, "valence_top_at": "Γ", "distance_to_the_next_valence_band_eV": 0.07}, "structure": {"cell": {"a": 6.984, "b": 12.694, "c": 6.848, "beta": 106.43}, "sites": [["Er", "4g", 0, 0.1689, 0], ["I", "4i", 0.2348, 0, 0.2674], ["Br", "8j", 0.2574, 0.1804, 0.7598]], "relaxed_in": "r²SCAN+rVV10", "starting_structure": "a calculated one, made by putting other elements into a structure from the Materials Project or the Crystallography Open Database and relaxing it with the learned potential PET-OMat"}, "ground_state": {"method": "r²SCAN+rVV10", "program": "our DFT code", "energy_above_hull_meV_per_atom": 2, "magnetic_order_without_4f_moments": "none"}, "notes_on_the_results": {"notes": ["The remaining notes are on the crystal's structure and ground state.", "The ground state's band edges weren't searched for again with spin–orbit coupling, so its gap with that may be too wide."]}, "run_times": {"this_property": ["Our DFT code, r²SCAN+rVV10 single point with band energies, 5 runs (8 atoms, 36 k-points): from 4 s (bands at 64 k-points) to 23 s (bands at 320 k-points) on 16 vCPUs, summing to 62 s.", "Our DFT code, r²SCAN+rVV10 single point with band energies (8 atoms, 36 k-points, bands at 32 k-points): 21 s on 4 vCPUs (Intel Xeon).", "BoltzTraP2, band interpolation and Boltzmann transport (8 atoms, 6 bands, 612 irreducible k-points): 25 s on 4 vCPUs (Intel Xeon).", "Together these used 20 vCPU-minutes."]}}